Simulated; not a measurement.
{"formula": "Ba2GaGeN", "space_group": "P2_1/m", "property": "point defect", "of": {"defect": "interstitial H"}, "method": {"name": "r²SCAN+rVV10 supercell at one k-point, searched from several starting structures in PBEsol, relaxed in VASP, given its energies by single points in our DFT code, corrected for its size, and set against HSE06's band edges", "program": "VASP 6.6.1 for the supercells' structures, with our DFT code for their energies, our DFT code for the band edges and the permittivity, and pydefect 0.10.1 for the correction", "known_error": "Hydrogen's levels were 0.07 eV from measured ones on average in eight semiconductors; formation energies were 0.5 eV off for Schottky and Frenkel pairs, nearly all in halides, and a like calculation of neutral oxygen vacancies was 0.8 eV off; those tests had no host whose gap r²SCAN closes. All those tests but the oxygen vacancies' had VASP's energies for the supercells, and not our DFT code's. The cells weren't relaxed again in our DFT code, which would usually change the energies only slightly."}, "notes": ["Charges from +1 to −1 were calculated, in a supercell of 50 atoms whose images lie 10.6 Å apart. There, at one mean-value k-point, away from Γ, VASP relaxed twelve defect structures with PBEsol, and then, with r²SCAN+rVV10, the best at each charge that the defect held. A relaxation stops, often at its first step in the second functional, once it is predicted to gain under 4 meV more in the first or 8 meV in the second, and that gain is counted. One that runs out of steps may have up to 50 meV left. The size correction (after Kumagai and Oba) uses a static permittivity of 16 to 39 by axis, from our DFT code's perturbation theory with r²SCAN. That functional gives this crystal a direct gap of only 0.51 eV, so the permittivity is a rough one, from a coarse k-mesh that avoids the points of high symmetry.", "H₂ is taken as no richer than at 1000 K and 1 bar, and all else is at 0 K.", "Only its likeliest places were calculated, so a lower one may have been missed. Only the nearest neighbours are listed, so longer bonds may be left out."], "caution": "Some of these results are doubtful; see the notes after them.", "values": {"host_band_gap_eV": 0.38, "stable_charges": [1, 0], "transition_levels": [{"charges": "+1/0", "above_valence_band_eV": 0.37, "below_conduction_band_eV": 0.01, "kind": "shallow donor"}], "formation_energy_with_fermi_level_at_valence_band_top_eV": {"+1": 0.2, "0": 0.57, "-1": 1.05}, "formation_energy_with_fermi_level_in_mid_gap_eV": 0.39, "growth_for_these_energies": {"favours_the_defect": "most", "chemical_potentials_from_elements_at_0_K_eV": {"H": -0.71}, "in_equilibrium_with": ["H₂ gas at 1000 K and 1 bar"]}}, "structure": {"cell": {"a": 7.246, "b": 4.184, "c": 9.265, "beta": 108.86}, "sites": [["Ba", "2e", 0.1887, 0.25, 0.3819], ["Ba", "2e", 0.2033, 0.25, 0.9609], ["Ga", "2e", 0.5398, 0.25, 0.754], ["Ge", "2e", 0.6575, 0.25, 0.297], ["N", "2e", 0.8146, 0.25, 0.8281]], "relaxed_in": "r²SCAN+rVV10", "starting_structure": "a measured one from the Crystallography Open Database"}, "ground_state": {"method": "r²SCAN+rVV10", "program": "our DFT code", "energy_above_hull_meV_per_atom": 0, "magnetic_order": "none"}, "notes_on_the_results": {"notes": ["Aligned by the mean electrostatic potential, HSE06's valence-band top lies 0.18 eV below r²SCAN+rVV10's, and its conduction-band bottom 0.17 eV above r²SCAN+rVV10's, whose gap is 0.03 eV with the supercell's settings. Since its bands meet or nearly do, r²SCAN+rVV10's edges needn't be the same states as HSE06's, so whatever rests on them is rough. Unless it is said below, a deep level stays put while those edges move, so its depth changes by that edge's shift.", "The formation energies and levels are from single points in our DFT code with r²SCAN+rVV10, at the same k-point, on the structures that VASP relaxed: the perfect cell's and the defect's at charges of +1, 0 and −1. The elements' energies are our DFT code's too, as the chemical potentials are. The structures, the spins, the orbitals that decide which states count and the band masses are VASP's. So are r²SCAN's own gap and band edges above.", "The level (+1/0) is shallow: no deeper state of its electron was found by a search that began in PBEsol, and a hydrogen-like model with a calculated band mass of 0.46 free-electron masses binds it by under 0.01 eV. No negative state was found to be stable in the gap (though the crossing (+1/−1) lies only 0.05 eV inside the conduction band).", "At a charge of +1, it has 1 N at 1.01 Å.", "At a charge of −1 it or the atoms near it can rearrange, but the best such structure that was found misses being stable by 0.10 eV where it comes nearest: it has 1 Ga at 1.71 Å and 2 Ba at 2.51 to 2.59 Å.", "The remaining notes are on the crystal's structure and ground state.", "In r²SCAN+rVV10, a gap as narrow as this crystal's is often half the real one, or less."]}, "run_times": {"this_property": ["Our DFT code, r²SCAN single point, 2 runs (10 atoms): 8 s (36 k-points) and 14 s (144 k-points) on 4 vCPUs (AMD EPYC).", "Our DFT code, r²SCAN single point with band energies (10 atoms, 96 k-points, bands at 160 k-points): 14 s on 16 vCPUs (AMD EPYC).", "Our DFT code, r²SCAN single point with band energies, 2 runs (10 atoms, 96 k-points): 13 s (bands at 15 k-points) and 14 s (bands at 22 k-points) on 4 vCPUs (AMD EPYC).", "Our DFT code, HSE06 single point with band energies, 4 runs (10 atoms, 70 k-points): from 3.0 min (bands at 2 k-points) to 6.0 min (bands at 14 k-points) on 16 vCPUs (AMD EPYC), summing to 18 min.", "Our DFT code, r²SCAN single point with band energies (10 atoms, 72 k-points, bands at 4 k-points): 13 s on 4 vCPUs (AMD EPYC).", "Our DFT code, r²SCAN DFPT permittivity and Born charges with their ground state (10 atoms, 36 k-points): 2.1 min on 16 vCPUs (AMD EPYC).", "Our DFT code, r²SCAN DFPT Γ-point phonons with their ground state (10 atoms, 36 k-points): 7.4 min on 16 vCPUs (AMD EPYC).", "pydefect, finite-size charge corrections, 12 runs: 2 to 3 s each on 4 vCPUs (AMD EPYC), summing to 26 s.", "Our DFT code, r²SCAN+rVV10 single point, 4 runs (1 k-point): from 46 s (51 atoms, charged cell) to 1.7 min (51 atoms, spin-polarised) on 4 vCPUs (Intel Xeon), summing to 4.7 min.", "Our DFT code, r²SCAN+rVV10 single point with band energies (10 atoms, 72 k-points, bands at 4 k-points): 21 s on 4 vCPUs (Intel Xeon).", "Its runs, timed or not, include those on the perfect crystal, and any on an element, but not those behind its hull of competing phases."]}}